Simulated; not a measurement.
{"formula": "SiO2", "space_group": "Pnnm", "property": "effective masses", "method": {"name": "r²SCAN without spin–orbit coupling or phonons, as the bare bands' conductivity masses, averaged over each edge's carriers at 300 K", "program": "The DFT code and BoltzTraP2 26.3.1", "known_error": "We have no test on bands as narrow as its holes', whose masses depend strongly on the functional, and whose real carriers often hop as small polarons, while in our tests the electrons' masses of 12 semiconductors were 8% off HSE06's."}, "notes": ["A carrier's mass is the harmonic mean over directions.", "The distance to the next band is the least at one k-point, among the states within 0.1 eV of the edge.", "Coordinates of k are in the reciprocal axes of the conventional cell.", "The remaining notes are on the crystal's structure and ground state.", "The gap in r²SCAN is typically 20 to 30% too narrow, by our tests."], "caution": "The crystal's structure or ground state is in some doubt; see the notes after the results.", "values": {"electron_mass_mₑ": 0.57, "electron_density_of_states_mass_mₑ": 0.57, "effective_density_of_conduction_states_at_300_K_per_cm3": 1.1e+19, "conduction_bottom_at": "Γ", "distance_to_the_next_conduction_band_eV": 1.81, "hole_mass_mₑ": 3.9, "hole_masses_by_direction_mₑ": {"along c": 2.8, "along b": 2.9, "along a": 15}, "hole_density_of_states_mass_mₑ": 6.4, "effective_density_of_valence_states_at_300_K_per_cm3": 4.1e+20, "valence_top_at": "near k = (0.28, 0, 0)", "distance_to_the_next_valence_band_eV": 0.0}, "measured": ["Measured on SiO2 (amorphous): electron mass 0.5 m_e (film, tunnelling effective mass, thermally grown thin oxide, Fowler-Nordheim tunnelling)."], "structure": {"cell": {"a": 4.968, "b": 8.809, "c": 8.595}, "sites": [["Si", "8h", 0.0595, 0.1722, 0.1833], ["O", "4e", 0, 0, 0.2363], ["O", "4g", 0.0016, 0.1908, 0], ["O", "8h", 0.1307, 0.713, 0.2796]], "relaxed_in": "r²SCAN", "starting_structure": "a calculated one from the Alexandria database"}, "ground_state": {"method": "r²SCAN", "program": "dft", "energy_above_hull_meV_per_atom": 10, "magnetic_order": "none"}, "notes_on_the_results": {"notes": ["The remaining notes are on the crystal's structure and ground state.", "The crystal lies 10 meV per atom above another structure of this formula, a measured one (COD 9005017) in space group P3_221."]}, "run_times": {"this_property": ["r²SCAN single point with band energies, 5 runs (24 atoms, 24 k-points): from 12 s to 40 s (both of those: bands at 320 k-points) on 16 vCPUs, summing to 1.9 min.", "r²SCAN single point with band energies, 2 runs (24 atoms, 24 k-points): 10 s (bands at 1 k-point) and 23 s (bands at 10 k-points) on 4 vCPUs (Intel Xeon).", "BoltzTraP2, band interpolation and Boltzmann transport (24 atoms, 6 bands, 487 irreducible k-points): 19 s on 4 vCPUs (AMD EPYC).", "Together these used 33 vCPU-minutes."]}}